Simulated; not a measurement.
{"formula": "Y3AmS6", "space_group": "P2_1/m", "property": "refractive index and optical absorption", "method": {"name": "r²SCAN by independent particles, moved to HSE06's gap, without excitons, local fields, phonons or spin–orbit coupling", "program": "dft", "known_error": "In our test on PbTe, whose gap spin–orbit coupling nearly closes, this method falsely made it a solar cell of 28% efficiency."}, "notes": ["Spin–orbit coupling, which is left out, splits a partly filled f shell, and may change the gap and this spectrum markedly.", "The onsets share the error of HSE06's gap. We have no test on such magnets, and in our tests on four magnetic dioxides of actinides HSE06 missed the measured gap by 0.3 eV on average.", "Coordinates of k are in the reciprocal axes of the conventional cell.", "The remaining notes are on the crystal's structure and ground state.", "Nearly all the compounds of Am from which the hull is built are copies of like elements' compounds, so a missing competing phase is likelier than usual.", "A partly filled 5f shell has several states in r²SCAN, and a calculation can end in one that is up to 0.1 eV per atom above the lowest, with another gap and another ranking of the magnetic orders. In our tests against measurement, r²SCAN bound trivalent americium too weakly, by about 0.8 eV for each Am atom, and tetravalent by 0.4. So it can make americium divalent where it really isn't.", "The ground state's moments on americium are the spins alone, without the orbital moments that spin–orbit coupling brings. In trivalent americium, the usual kind, the orbital moment cancels the spin, so americium may really have no moment.", "r²SCAN puts the filled 5f levels of americium too high and the empty ones too low, so the real gap may be much wider than r²SCAN's.", "r²SCAN can choose the wrong magnetic order, or give one to a crystal that really has none."], "caution": "Some of these results are doubtful; see the notes after them.", "values": {"refractive_index_at_long_wavelengths": 2.78, "electronic_permittivity": 7.73, "refractive_index_at_589_nm": 2.28, "refractive_index_at_589_nm_by_polarisation": {"nearly perpendicular to the ab plane": 1.98, "along b": 2.15, "at 4° from a": 2.67}, "birefringence_at_long_wavelengths": 0.343, "birefringence_at_589_nm": 0.69, "abbe_number": null, "onset_of_direct_absorption_at_1_per_μm_eV": 1.23, "onset_above_band_gap_eV": 0.0, "onset_of_direct_absorption_at_10_per_μm_eV": 1.27, "direct_absorption_at_589_nm_per_μm": 5.6, "efficiency_of_an_ideal_solar_cell_0.5_μm_thick_by_direct_absorption_percent": 33.1}, "structure": {"cell": {"a": 11.097, "b": 3.98, "c": 11.282, "beta": 108.64}, "sites": [["Y", "2e", 0.0632, 0.25, 0.167], ["Y", "2e", 0.3402, 0.25, 0.9162], ["Y", "2e", 0.8205, 0.25, 0.4962], ["Am", "2e", 0.4518, 0.25, 0.3127], ["S", "2e", 0.0229, 0.25, 0.3879], ["S", "2e", 0.1027, 0.25, 0.9377], ["S", "2e", 0.3826, 0.25, 0.5398], ["S", "2e", 0.5816, 0.25, 0.9032], ["S", "2e", 0.6947, 0.25, 0.2486], ["S", "2e", 0.7598, 0.25, 0.7246]], "relaxed_in": "r²SCAN", "starting_structure": "a guess, made by putting other elements into another crystal's structure, with its cell estimated from like compounds, by learned potentials and a fit to DFT's volumes"}, "ground_state": {"method": "r²SCAN", "program": "dft", "energy_above_hull_meV_per_atom": 16, "magnetic_order": "ferromagnetic", "kind_of_order_is_decided_in_this_method": false}, "notes_on_the_results": {"notes": ["Spin–orbit coupling takes much of r²SCAN's gap, so this spectrum, which lacks it, may be far from the real one.", "Every transition is moved up by 1.07 eV, which makes the least direct gap 1.23 eV, as in HSE06. That is also its band gap.", "The transition across r²SCAN's least direct gap, at the zone-boundary point k = (0.5, 0, −0.5), is forbidden or nearly so: its Kane energy 2|p|²/m is under 0.01 eV. No transition at that point up to 3.0 eV higher has a mean Kane energy of 1 eV. But absorption is strong just above that gap, so the transition across the least direct gap doesn't describe the edge.", "The polarisations' onsets lie close together: their spread, from where one reaches 1 per μm to where all do, is 0.06 eV.", "Up to 8 eV, the mean ε₂, smoothed by 0.1 eV, has peaks of 7.9 at 1.4 eV and 1.4 at 3.0 eV.", "Light of 589 nm lies above the direct gap, so the index there is the real part of a complex one, which we haven't tested and which can change fast with the wavelength. The mean index rises by 0.3492 from 656 to 486 nm, for an Abbe number of 3.7, which doesn't count, since the crystal absorbs at or near those wavelengths.", "Sunlight (AM1.5G) offers 38.7 mA/cm² above the band gap of 1.23 eV, of which a film 500 nm thick on a mirror, with no reflection at its front, absorbs 38.5. With only the radiative loss of a perfect absorber with that gap, a film's efficiency would be 33.1%. That is as uncertain as the absorption near the edge.", "The shift exceeds the gap that it corrects, so the strength of the absorption near the edge is uncertain. Where that absorption is strong, the index is uncertain too, even at long wavelengths. In a magnet one shift for all transitions is crude, and those within an ion's own shell, which colour many such crystals, are missing. With Am, spin–orbit coupling could lower the edge by anything from almost nothing to about 1.2 eV, and no value from this spectrum is corrected for that. If p, d or f levels of Am form a band edge, spin–orbit coupling mixes them, which can brighten a weak or forbidden transition, though not one that parity forbids. r²SCAN misplaces the f levels of Am, so the transitions from or to them are unreliable.", "The remaining notes are on the crystal's structure and ground state.", "The magnetic order is undecided, since the lowest states are too close to rank with confidence."]}, "run_times": {"this_property": ["HSE06 single point with band energies, 2 runs (20 atoms, 18 k-points, bands at 9 k-points, spin-polarised): 12 to 13 min each on 16 vCPUs (Intel Xeon).", "PBEsol+U single point, 2 runs (20 atoms, 8 k-points, spin-polarised): 35 to 50 s each on 4 vCPUs (Intel Xeon).", "PBEsol+U single point (20 atoms, 8 k-points, spin-polarised): 50 s on 16 vCPUs (Intel Xeon).", "PBEsol+U search for the lowest filling of the orbitals (20 atoms, 8 k-points, spin-polarised, light settings): 4.8 min on 4 vCPUs (Intel Xeon).", "r²SCAN single point with independent-particle optics, 2 runs (20 atoms, 320 k-points, spin-polarised): 4.2 min (1 k-point for the optics, 79 empty bands) and 38 min (141 empty bands, k·p interpolation between the k-points) on 16 vCPUs (Intel Xeon).", "Together these used 19 vCPU-hours."]}}